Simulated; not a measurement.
{"formula": "Zr2CN", "space_group": "P4/mmm", "property": "surface energy and work function", "of": {"face": "(0 0 1)", "terminations": ["ZrN, with ZrC at 2.32 Å beneath it as cut", "ZrC, with ZrN at 2.32 Å beneath it as cut"]}, "method": {"name": "r²SCAN on a slab", "program": "dft", "known_error": "In our r²SCAN tests, work functions were 0.2 eV too low on average and up to 0.7 (37 faces of 16 crystals), and five elements' mean surface energies within 21% of measurement; compounds' are untested."}, "notes": ["The surface stress is rough: in our test on one face of a metal, it went from 0.8 to 1.9 N/m with the mesh and the thickness.", "The cut breaks 37.0 Zr–Zr (3.29 Å), 9.2 Zr–C (2.32 Å) and 9.2 Zr–N (2.32 Å) bonds per nm², for the two new faces together.", "The slab's two sides differ, so its energy and stress are their means, and any pair of numbers is in the order of the terminations.", "The slab is bare and stoichiometric. A learned potential (PET-OMat) chose its cut and starting positions, from which r²SCAN relaxed it, with its middle held. A reconstruction may have been missed, and no other thickness was tried."], "caution": "The crystal's structure or ground state is in some doubt; see the notes after the results.", "structure": {"cell": {"a": 3.289, "c": 4.642}, "sites": [["Zr", "1a", 0, 0, 0], ["Zr", "1d", 0.5, 0.5, 0.5], ["C", "1b", 0, 0, 0.5], ["N", "1c", 0.5, 0.5, 0]], "relaxed_in": "r²SCAN", "starting_structure": "a calculated one from the Open Quantum Materials Database", "slab": {"atoms": 12, "thickness_A": 13.9, "surface_cell": {"a": 3.29, "b": 3.29, "gamma": 90.0}}}, "values": {"mean_surface_energy_J_per_m2": 1.65, "work_function_eV": [2.21, 3.25], "mean_tensile_surface_stress_averaged_over_directions_N_per_m": 3.0, "outer_atoms_move_out_from_slab_middle_A": [{"Zr": -0.12, "N": 0.0}, {"Zr": -0.09, "C": -0.02}]}, "ground_state": {"method": "r²SCAN", "program": "dft", "energy_above_hull_meV_per_atom": 9, "magnetic_order": "none"}, "notes_on_the_results": {"notes": ["The remaining notes are on the crystal's structure and ground state.", "The crystal lies 9 meV per atom above another structure of this formula, one from our own calculations in space group I4_1/amd."]}, "run_times": {"this_property": ["The learned potential PET-OMat, first guess at the structure, which DFT may not use (4 atoms): 8 s on 4 vCPUs (AMD EPYC).", "The learned potential PET-OMat, screening and relaxations of candidate slabs, 3 runs (at most 112 atoms): from 16 s (1 face) to 62 s (12 faces) on 16 vCPUs, summing to 1.9 min.", "r²SCAN relaxation in a fixed cell, 3 runs (cell with vacuum): from 12 s (12 atoms, 121 k-points, 4 steps) to 64 s (40 atoms, 48 k-points, 7 steps) on 16 vCPUs, summing to 1.9 min.", "r²SCAN single point, 3 runs: from 10 s (8 atoms, 2,160 k-points) to 50 s (40 atoms, 108 k-points, cell with vacuum) on 16 vCPUs, summing to 78 s.", "r²SCAN single point, 3 runs: from 13 s (4 atoms, 4,046 k-points) to 61 s (4 atoms, 4,032 k-points) on 4 vCPUs (Intel Xeon), summing to 1.8 min.", "Together these used 89 vCPU-minutes.", "These runs were for 3 cuts of its faces together."]}}